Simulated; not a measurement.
{"series": "Knocking Ag, kicked with any ligands of its own, off Ag, along the normal", "what_changes": "the face and its ending, and with them the slab", "about": "These values are gathered from the members' own records, and the series may have further members that aren't given here. A pair of members is compared in the methods that have both. The methods disagree on it if two put it in opposite orders, each by more than any stated margin, and it's otherwise too close to tell if one is within that margin. Signs are counted likewise. A percentage is null where the mean size is within the margin. Agreement between methods doesn't show that they're right.", "quantities": [{"quantity": "the least kick that takes it off, in eV", "methods_and_checks": ["Molecular dynamics in r²SCAN in VASP, on few k-points, with each threshold found to within 3%. Where surfaces are compared, each has one site, chosen for its few bonds to the host, and beside a foreign atom if any is. It needn't be the easiest site. A group's atoms all get the same velocity, and the threshold for a recoil of just one of them could be quite different. A sample was searched again in other functionals. Three thresholds in r²SCAN were checked against electron-beam damage. A threshold's largest part is the energy to free an atom, which was checked by 24 elements' cohesive energies, without zero-point or spin–orbit terms. In r²SCAN those are a mean of 0.36 eV (6%) off, and the differences between elements 0.51 eV (25%), of which 94% have the right sign. The three thresholds meet the marks that were set beforehand, but those differences miss theirs, of 20%, so a comparison between elemental solids is rough."], "members": [{"member": "bare Ag(100): Ag from atom 64, with 8 bonds to Ag", "r²SCAN": 3.68}, {"member": "bare Ag(111): Ag from atom 49, with 9 bonds to Ag", "r²SCAN": 3.68}]}, {"quantity": "the frozen removal energy, in eV", "methods_and_checks": ["In VASP, on few k-points. The energy to take the kicked atoms far away with every atom frozen, theirs and the slab's, as single points on the r²SCAN structure. The slab and the free atoms are each neutral, and each the lowest that a few starting spins led to. The other methods start from r²SCAN's electronic states, and only rVV10 has long-range dispersion. Nothing relaxes, so it's more than a desorption energy. It can't be measured."], "members": [{"member": "bare Ag(100): Ag from atom 64, with 8 bonds to Ag", "r²SCAN": 3.38, "r²SCAN+rVV10": 3.71, "PBEsol": 3.68, "RPBE": 2.27}, {"member": "bare Ag(111): Ag from atom 49, with 9 bonds to Ag", "r²SCAN": 3.47, "r²SCAN+rVV10": 3.81, "PBEsol": 3.79, "RPBE": 2.31}], "agreement": {"margin": 0.1, "all methods": {"on_each_member's_sign": {"agree": 2, "disagree": 0}, "on_each_pair's_order": {"agree": 0, "disagree": 0, "too_close_to_tell": 1}}, "r²SCAN+rVV10 against r²SCAN": {"on_each_member's_sign": {"agree": 2, "disagree": 0}, "on_each_pair's_order": {"agree": 0, "disagree": 0, "too_close_to_tell": 1}, "mean_difference": 0.335, "mean_absolute_difference_as_percent_of_the_mean_size": 9.8, "mean_absolute_difference_in_changes_between_members_as_percent_of_their_mean_size": null}, "PBEsol against r²SCAN": {"on_each_member's_sign": {"agree": 2, "disagree": 0}, "on_each_pair's_order": {"agree": 0, "disagree": 0, "too_close_to_tell": 1}, "mean_difference": 0.31, "mean_absolute_difference_as_percent_of_the_mean_size": 9.1, "mean_absolute_difference_in_changes_between_members_as_percent_of_their_mean_size": null}, "RPBE against r²SCAN": {"on_each_member's_sign": {"agree": 2, "disagree": 0}, "on_each_pair's_order": {"agree": 0, "disagree": 0, "too_close_to_tell": 1}, "mean_difference": -1.14, "mean_absolute_difference_as_percent_of_the_mean_size": 33.1, "mean_absolute_difference_in_changes_between_members_as_percent_of_their_mean_size": null}}}]}